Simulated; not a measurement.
{"molecule": "Co(EtCp)2", "what": "The cross section and rate for the ionisation of bis(ethylcyclopentadienyl)cobalt by electrons, with its polarisability, in the gas", "formula": "C14H18Co", "ligands": {"EtCp": "ethylcyclopentadienyl"}, "about": "Each species is calculated as one molecule in vacuum, in its lowest form found. Molecules are chosen to fill series, and some have never been made.", "series": ["The ions of M(EtCp)2, in the gas", "The ions of Co(EtCp)X, in the gas", "The ions of CoX2, in the gas", "The ions of Co(EtCp)₂₋ₙHₙ, in the gas", "The ions of Co(EtCp)₂₋ₙFₙ, in the gas", "The ions of Co(EtCp)₂₋ₙ(OH)ₙ, in the gas"], "method": {"structure": "The lowest form found of the neutral, a doublet, from starts that the learned potential OrbMol-v2 proposed. It was relaxed in ωB97X-D3(BJ), in PySCF.", "cross_section": "The binary-encounter-Bethe (BEB) model of Kim and Rudd (Phys. Rev. A 50, 3954), a formula with no fitted constant, on the binding and kinetic energies of Hartree–Fock orbitals from PySCF 2.15.1. Those are in def2-TZVP. The level with the largest share (69%) of the orbital that ωB97X-D3(BJ)'s ion lacks is moved to ωB97M-V's vertical ionisation energy, as is any that lies above that, and the others keep Hartree–Fock's energies, which are often too deep. The rates depend strongly on those levels, so they're rougher than the peak. It's the total over all the ions that a collision gives, but leaves out excitation followed by autoionisation. Orbitals of like energies are listed together. Atoms beyond Ne have that basis uncontracted, and SBKJC core potentials, after Huo and Kim (Chem. Phys. Lett. 319, 576). Ionisation from those cores is left out.", "on_G₀W₀'s_levels": "The same sum, on ωB97X-D3(BJ)'s orbitals in that basis, with their binding energies from PySCF's G₀W₀ (density-fitted, by analytic continuation), and with no level moved. Each estimates a band of the photoelectron spectrum, without spin–orbit coupling, though beyond about 20 eV a real band often breaks up into satellites. Levels that DFT puts deeper than 40 eV only keep DFT's energies, and are marked so. A level's make-up is Löwdin's, in the free atoms' orbitals. Each spin has levels of its own, which only roughly stand for the ion's multiplets.", "dipole_and_polarisability": "ωB97M-V without its VV10 term, in PySCF, with all electrons in x2c-TZVPPall and diffuse functions. The polarisability is the electronic part alone, from the dipole in small static fields."}, "checks_against_measurements": ["On 1 measured peak cross section of a transition metal's compound, BEB on Hartree–Fock's levels is off by 0.30 Å² (2.0%), but that is too few to judge. BEB on G₀W₀'s levels is off by 9.7%.", "The rates, and the cross sections away from the peak, aren't checked.", "On 23 measured first photoelectron bands of transition metals' compounds (mostly closed shells), G₀W₀ is off by a mean of 0.25 eV (2.6%) and at most 0.7 eV, which passes the limit of 5% that was set beforehand. Their deeper levels aren't checked.", "On 16 measured polarisabilities (of hydrides, halides, three metallocenes and OsO4), ωB97M-V is off by a mean of 0.31 Å³ (3.6%), which passes the limit of 6% that was set beforehand, as do its trends. It had no case like this one, so this counts as unchecked."], "doubts": ["Some of these results are doubtful; see the notes after them."], "vertical_ionisation_energy_eV": {"ωB97M-V": 5.49, "PBE0-D3(BJ)": 5.42, "r²SCAN-D4": 5.19, "B2GP-PLYP-D3(BJ)": 4.43}, "Hartree–Fock_orbitals_[binding_eV,kinetic_eV,electrons]": [[7.2, 58.2, 1, "moved to the ionisation energy"], [8.3, 50.6, 2], [8.6, 38.8, 1], [8.7, 29.3, 1], [9.2, 29.6, 2], [9.7, 28.8, 1], [12.9, 79.9, 1], [13.0, 38.5, 2], [13.0, 48.3, 1], [13.1, 32.7, 2], [13.2, 40.2, 3], [13.2, 65.9, 1], [13.3, 55.8, 1], [13.4, 38.8, 1], [13.6, 76.7, 1], [13.8, 60.8, 1], [13.9, 86.1, 1], [14.1, 138.1, 1], [14.2, 30.9, 2], [14.3, 33.9, 1], [14.4, 72.9, 2], [14.5, 56.6, 1], [14.5, 79.7, 1], [14.7, 42.6, 2], [14.9, 63.8, 1], [15.1, 36.1, 1], [15.1, 55.2, 1], [15.2, 40.1, 1], [15.2, 83.9, 2], [15.4, 48.0, 1], [15.5, 71.4, 1], [15.6, 63.4, 1], [15.8, 36.1, 1], [16.0, 75.3, 1], [16.0, 89.0, 2], [16.4, 28.0, 1], [16.4, 71.0, 1], [17.2, 24.5, 2], [17.9, 163.9, 1], [18.3, 31.8, 2], [18.7, 41.1, 1], [18.8, 55.2, 1], [19.5, 32.9, 2], [19.9, 37.4, 4], [20.2, 39.2, 2], [22.9, 36.4, 4], [25.7, 40.7, 5], [26.2, 41.0, 2], [26.4, 45.6, 1], [28.5, 36.2, 4], [32.0, 38.2, 4], [77.1, 113.8, 1], [80.3, 114.8, 3], [82.0, 115.2, 1], [84.3, 115.7, 1], [122.4, 60.3, 1], [125.3, 60.6, 1], [305.4, 435.9, 28]], "BEB_cross_section_Å²": {"8 eV": 0.43, "10 eV": 1.39, "12 eV": 2.79, "15 eV": 5.38, "20 eV": 11.6, "30 eV": 21.7, "50 eV": 30.8, "70 eV": 33.2, "100 eV": 32.9, "200 eV": 26.9, "500 eV": 16.2, "1000 eV": 9.97}, "its_peak": {"eV": 80, "Å²": 33.4}, "BEB_rate_coefficient_for_Maxwellian_electrons_m³_per_s": {"kT = 2 eV": {"value": 1.9e-15, "with_the_methods'_highest_and_lowest_ionisation_energies": [1.9e-15, 3e-15]}, "kT = 3 eV": {"value": 9.6e-15, "with_the_methods'_highest_and_lowest_ionisation_energies": [9.6e-15, 1.2e-14]}, "kT = 5 eV": {"value": 4.8e-14, "with_the_methods'_highest_and_lowest_ionisation_energies": [4.8e-14, 5.4e-14]}, "kT = 10 eV": {"value": 2.3e-13, "with_the_methods'_highest_and_lowest_ionisation_energies": [2.3e-13, 2.4e-13]}}, "on_G₀W₀'s_levels": {"G₀W₀_levels_[binding_eV,kinetic_eV,electrons,make-up]": [[5.6, 107.2, 1, "74% C 2p, 26% Co 3d"], [6.9, 181.2, 2, "88% Co 3d"], [7.6, 191.9, 1, "91% Co 3d"], [7.9, 193.7, 1, "90% Co 3d"], [8.2, 123.1, 1, "52% Co 3d, 46% C 2p"], [8.3, 98.4, 1, "60% C 2p, 38% Co 3d"], [8.4, 33.2, 2, "92% C 2p"], [8.5, 197.9, 1, "90% Co 3d"], [8.7, 34.0, 1, "95% C 2p"], [8.7, 55.3, 1, "78% C 2p"], [8.9, 69.8, 1, "66% C 2p, 27% Co 3d"], [9.2, 85.8, 1, "58% C 2p, 35% Co 3d"], [10.2, 121.8, 1, "47% Co 3d, 42% C 2p"], [12.0, 43.0, 1, "66% C 2p, 27% H 1s"], [12.1, 36.2, 9, "73% C 2p, 23% H 1s"], [12.5, 33.4, 2, "68% C 2p, 29% H 1s"], [12.9, 36.8, 4, "75% C 2p, 21% H 1s"], [13.0, 29.7, 2, "77% C 2p"], [13.6, 35.2, 7, "72% C 2p, 23% H 1s"], [13.7, 28.5, 1, "78% C 2p"], [13.7, 32.1, 1, "76% C 2p"], [13.7, 51.2, 1, "60% C 2p, 24% H 1s"], [14.4, 31.9, 4, "70% C 2p, 22% H 1s"], [15.1, 26.3, 2, "69% C 2p, 27% H 1s"], [15.7, 23.5, 2, "70% C 2p, 23% H 1s"], [16.6, 33.8, 4, "62% C 2p, 20% H 1s"], [17.4, 32.8, 4, "52% C 2p, 26% H 1s"], [17.8, 36.3, 4, "51% C 2p, 24% C 2s"], [20.2, 37.1, 4, "38% C 2s, 32% C 2p"], [22.2, 42.0, 8, "54% C 2s, 30% C 2p"], [24.5, 37.0, 4, "59% C 2s, 20% H 1s"], [26.8, 38.9, 4, "64% C 2s, 24% C 2p"], [66.7, 114.0, 2, "99% Co 3p", "DFT's"], [67.9, 114.3, 3, "99% Co 3p", "DFT's"], [69.4, 114.4, 1, "99% Co 3p", "DFT's"], [105.8, 60.1, 2, "97% Co 3s", "DFT's"], [279.6, 435.5, 28, "99% C 1s", "DFT's"]], "BEB_cross_section_Å²": {"8 eV": 0.346, "10 eV": 1.58, "12 eV": 3.12, "15 eV": 7.32, "20 eV": 15.7, "30 eV": 28.1, "50 eV": 38.3, "70 eV": 40.6, "100 eV": 39.7, "200 eV": 32.1, "500 eV": 19.3, "1000 eV": 11.8}, "its_peak": {"eV": 76, "Å²": 40.6}, "BEB_rate_coefficient_for_Maxwellian_electrons_m³_per_s": {"kT = 2 eV": 2.1e-15, "kT = 3 eV": 1.2e-14, "kT = 5 eV": 6.2e-14, "kT = 10 eV": 2.9e-13}, "agreement": "Its first level, at 5.56 eV, is 1% above ωB97M-V's vertical ionisation energy. Its peak is 22% above that on Hartree–Fock's levels, and its rate at kT = 3 eV is 23% above theirs."}, "in_ωB97M-V": {"dipole_moment_D": 0.52, "mean_polarisability_Å³": 25.8}, "atoms_in_ωB97X-D3(BJ)_Å": "Co 0.000 0.000 0.000; C 0.343 -1.607 1.362; C -0.335 -0.506 2.001; C 0.167 0.229 3.216; C -0.470 1.601 3.427; C -1.606 -0.351 1.371; C -1.648 -1.244 0.270; C -0.454 -2.050 0.291; H 1.328 -1.986 1.635; H 1.262 0.329 3.143; H -0.017 -0.401 4.104; H -0.026 2.114 4.294; H -0.333 2.239 2.540; H -1.553 1.516 3.611; H -2.359 0.395 1.619; H -2.461 -1.335 -0.450; H -0.202 -2.832 -0.424; C 0.250 2.069 -0.460; C 1.515 1.426 -0.204; C 2.503 1.853 0.850; C 3.524 0.780 1.224; C 1.711 0.433 -1.210; C 0.524 0.367 -1.982; C -0.365 1.410 -1.540; H -0.172 2.887 0.124; H 3.032 2.752 0.487; H 1.949 2.175 1.746; H 4.164 0.520 0.367; H 3.022 -0.142 1.556; H 4.182 1.127 2.036; H 2.570 -0.231 -1.298; H 0.329 -0.328 -2.798; H -1.354 1.618 -1.947", "notes_on_the_results": {"doubts": ["The double hybrid lies 0.76 eV outside the other functionals' range for the vertical ionisation energy. Either side may be wrong, as where one determinant describes a species badly."]}, "run_times": ["ωB97X-D3(BJ) relaxations of a neutral species, with its vibrations, and its single points in four functionals and with spin–orbit coupling, and its ions at that structure, its Hartree–Fock orbitals and its dipole in small fields, in PySCF (33 atoms): 7,127 s on 16 vCPUs (AMD EPYC).", "ωB97X-D3(BJ) single points of a neutral and its cation, with the neutral's Hartree–Fock orbitals and G0W0 levels, in PySCF (33 atoms): 1,322 s on 32 vCPUs (Intel Xeon)."]}